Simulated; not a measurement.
{"subject": "Diffusion of N as an interstitial, or on a site beside an interstitial Si atom, at charge 0, along the Σ5 (310)[001] symmetric tilt boundary of Si (diamond)", "series": ["Interstitials diffusing along the Σ5 (310)[001] symmetric tilt boundary of Si (diamond), in which the moving element or its charge changes", "Diffusion of N as an interstitial, or on a site beside an interstitial Si atom, at charge 0, along grain boundaries of Si (diamond), in which the boundary changes"], "method": "Plane-wave PAW r²SCAN, at a cutoff of 510 eV, with no spin–orbit coupling, zero-point energy, tunnelling or entropy. The periodic cell has 144 sites and one defect, 10.2 Å from its images. Its size is fixed, as are the atoms at its second boundary, 15.6 Å away. The perfect crystal's cell has 216 sites, and meshes that are about as dense. A learned potential proposed the defect's forms and the hops between them, some of several atoms at once, within about 4.5 Å of the boundary. An optimiser of ours then relaxed on r²SCAN's forces the forms that might be lowest, and the forms and saddles of the lowest routes, aiming at 0.03 eV/Å, on 6 k-points and with a Gaussian smearing of 0.01 eV. It passed by those of the host's hops that the potential, corrected by the case's DFT results, put about 0.3 eV or more under their route's top. Hops in which atoms pass from site to site in a ring round the cell were left out. Each relaxed hop was traced from end to end, in steps that move no atom by more than about 0.7 Å, so a short one may have no points but its ends and its top. No frequencies were calculated. Each energy is a single point on 6 k-points, with a search for lower electronic states, extrapolated from a smearing of 0.01 eV. In the hybrids that search is the program's lighter one. The other methods are such single points on r²SCAN's deciding structures, on 6 k-points, scaled to their own volume of Si: HSE06 (480 eV, lengths × 0.999), DD-PBE0 (480 eV, lengths × 1.0024) and PBEsol (480 eV, lengths × 0.9978). Lengths, charges and moments are r²SCAN's. DD-PBE0 is a dielectric-dependent hybrid, whose share of exact exchange, 0.085, is one over r²SCAN's electronic permittivity of the host. Levels are means over the k-points, counted from the perfect crystal's valence edge. One with little share near the defect is the host's. A route is a chain of hops that carries N on without end, at least partly along the named direction, and its migration barrier is its highest point over that defect's lowest form. A guest and its vacancy or extra atom travel together, within about half the cell's width, so routes on which they part are left out. Each migration barrier counts from the lowest state in its own cell, so where the boundary binds the mover it can have a higher one than the crystal and still carry more.", "known_errors": "In random cases with a gap, a second search, twice as hard and on another potential, changed the easiest direction's value by 0.14 eV on average (10% of the mean value), and by over 0.1 eV in 2 of 12, and the other direction's by 0.05 eV on average (3% of the mean value), and by over 0.1 eV in 1 of 10. In tests, mostly of metals' grain boundaries, a new search in a cell of about twice the area changed the easiest direction's value by 0.15 eV on average (8% of the mean value), and by over 0.1 eV in 7 of 12, and the other direction's by 0.13 eV on average (6% of the mean value), and by over 0.1 eV in 3 of 11. One ordered boundary or interface at 0 K isn't a real one, which is more disordered and has many routes.", "lab_check": "Too few measurements could be compared to pass or fail our migration barriers in semiconductors. The mean error of r²SCAN was 1.39 eV for 5 activation energies of guests in polycrystalline Si, two of them of one guest (51% of their size, with 4 of ours too low). A dopant's measured one includes the cost of forming the defect that carries it, which a migration barrier doesn't. Counted instead from the dopant on its site, as we did only afterwards, As's two values are 30 and 33% too low.", "clean_boundary": {"method": "r²SCAN", "crystal": "diamond", "sigma": 5, "disorientation_deg": 36.87, "energy_J_m2": 0.403, "excess_volume_A": 0.14, "work_of_separation_J_m2": 2.89, "roomiest_hole_radius_A": 2.53, "roomiest_hole_radius_in_the_bulk_A": 2.36, "repeat_in_coincidence_cells": 1, "found_by": "A search of 964 trials on interatomic potentials, ranked by the learned PET-MAD, varied the grains' slide, the boundary's number of atoms and its repeat, at the crystal's composition. r²SCAN relaxed the lowest candidates, and this is the lowest of those that ended soundly, or the simplest that ties with it."}, "gap_of_the_perfect_crystal_eV": {"r²SCAN": 0.77, "HSE06": 1.14, "DD-PBE0": 0.99, "PBEsol": 0.47}, "in_the_perfect_crystal": [{"defect": "N as an interstitial, or on a site beside an interstitial Si atom", "searched": {"PET-MAD": {"starts": 106, "forms": 9, "paths": 153}, "r²SCAN": {"forms": 3, "paths": 7, "further_tops_looked_at": 8}}, "forms": [{"form": "A", "N": {"neighbours_A": {"Si": [1.73, 1.76, 1.78]}, "next_atom_beyond_those_A": 3.26, "Voronoi_volume_A3": 14.8, "from_the_nearest_Si_site_A": 1.05, "moment_muB": 0.04}, "host_atoms_well_off_their_sites": 1, "levels": {"r²SCAN": {"highest_filled": {"eV": 0.23, "share_near_the_defect": 0.35}, "lowest_empty": {"eV": 0.86, "share_near_the_defect": 0.18}, "cell_moment_muB": 1.0}, "HSE06": {"highest_filled": {"eV": 0.34, "share_near_the_defect": 0.37}, "lowest_empty": {"eV": 1.21, "share_near_the_defect": 0.19}, "cell_moment_muB": 1.0}}, "over_the_lowest_form_eV": {"r²SCAN": 0.0}}, {"form": "B", "N": {"neighbours_A": {"Si": [1.65, 1.66]}, "next_atom_beyond_those_A": 2.88, "Voronoi_volume_A3": 18.3, "from_the_nearest_Si_site_A": 1.24, "Bader_charge_e": -1.98, "moment_muB": 0.39}, "levels": {"r²SCAN": {"highest_filled": {"eV": -0.15, "share_near_the_defect": 0.03}, "lowest_empty": {"eV": 0.13, "share_near_the_defect": 0.55}, "cell_moment_muB": 1.0}}, "over_the_lowest_form_eV": {"r²SCAN": 0.42}}], "main_hops": [{"hop": 1, "between_forms": ["A", "B"], "atoms_that_move_A": [["N", 0.71]], "N_at_the_top": {"neighbours_A": {"Si": [1.66, 1.69]}, "next_atom_beyond_those_A": 2.41, "Voronoi_volume_A3": 16.7, "moment_muB": 0.25}, "levels": {"r²SCAN": {"highest_filled": {"eV": -0.14, "share_near_the_defect": 0.09}, "lowest_empty": {"eV": 0.23, "share_near_the_defect": 0.53}, "cell_moment_muB": 1.0}, "HSE06": {"highest_filled": {"eV": -0.14, "share_near_the_defect": 0.07}, "lowest_empty": {"eV": 0.61, "share_near_the_defect": 0.55}, "cell_moment_muB": 1.0}}, "top_over_its_two_ends_eV": {"r²SCAN": [0.55, 0.13]}, "top_over_the_lowest_form_eV": {"r²SCAN": 0.55}}], "lowest_route_in_any_direction": {"hops_in_a_repeat": 18, "repeat_A": 3.85, "highest_hop": 1, "migration_barrier_eV": {"r²SCAN": 0.55, "HSE06": 0.63, "DD-PBE0": 0.55, "PBEsol": 0.6}}}], "at_the_boundary": [{"defect": "N as an interstitial, or on a site beside an interstitial Si atom", "searched": {"PET-MAD": {"starts": 209, "forms": 124, "paths": 665}, "r²SCAN": {"forms": 16, "paths": 12, "further_tops_looked_at": 19}}, "forms": [{"form": "A", "N": {"height_A": 0.58, "neighbours_A": {"Si": [1.72, 1.75, 1.75]}, "next_atom_beyond_those_A": 3.17, "Voronoi_volume_A3": 15.4, "from_the_nearest_Si_site_A": 1.06, "moment_muB": 0.04}, "host_atoms_well_off_their_sites": 1, "levels": {"r²SCAN": {"highest_filled": {"eV": 0.01, "share_near_the_defect": 0.44}, "lowest_empty": {"eV": 0.87, "share_near_the_defect": 0.31}, "cell_moment_muB": 1.0}, "HSE06": {"highest_filled": {"eV": 0.08, "share_near_the_defect": 0.45}, "lowest_empty": {"eV": 1.21, "share_near_the_defect": 0.33}, "cell_moment_muB": 1.0}}, "over_the_lowest_form_eV": {"r²SCAN": 0.0}}, {"form": "B", "N": {"height_A": 0.0, "neighbours_A": {"Si": [1.77, 1.78, 1.79]}, "next_atom_beyond_those_A": 3.17, "Voronoi_volume_A3": 16.1, "from_the_nearest_Si_site_A": 0.98, "moment_muB": 0.02}, "host_atoms_well_off_their_sites": 1, "levels": {"r²SCAN": {"highest_filled": {"eV": 0.47, "share_near_the_defect": 0.31}, "lowest_empty": {"eV": 0.9, "share_near_the_defect": 0.25}, "cell_moment_muB": 1.0}}, "over_the_lowest_form_eV": {"r²SCAN": 0.6}}, {"form": "C", "N": {"height_A": 0.43, "neighbours_A": {"Si": [1.67, 1.67]}, "next_atom_beyond_those_A": 2.96, "Voronoi_volume_A3": 18.7, "from_the_nearest_Si_site_A": 1.28, "Bader_charge_e": -1.96, "moment_muB": 0.4}, "levels": {"r²SCAN": {"highest_filled": {"eV": -0.32, "share_near_the_defect": 0.21}, "lowest_empty": {"eV": 0.24, "share_near_the_defect": 0.64}, "cell_moment_muB": 1.0}}, "over_the_lowest_form_eV": {"r²SCAN": 0.7}}, {"form": "D", "N": {"height_A": 1.06, "neighbours_A": {"Si": [1.68, 1.68]}, "next_atom_beyond_those_A": 3.03, "Voronoi_volume_A3": 19.0, "from_the_nearest_Si_site_A": 1.44, "moment_muB": 0.38}, "levels": {"r²SCAN": {"highest_filled": {"eV": -0.39, "share_near_the_defect": 0.14}, "lowest_empty": {"eV": 0.08, "share_near_the_defect": 0.56}, "cell_moment_muB": 1.0}}, "over_the_lowest_form_eV": {"r²SCAN": 0.81}}, {"form": "E", "N": {"height_A": 0.15, "neighbours_A": {"Si": [1.67, 1.68]}, "next_atom_beyond_those_A": 2.88, "Voronoi_volume_A3": 18.5, "from_the_nearest_Si_site_A": 1.4, "moment_muB": 0.41}, "levels": {"r²SCAN": {"highest_filled": {"eV": -0.37, "share_near_the_defect": 0.17}, "lowest_empty": {"eV": 0.26, "share_near_the_defect": 0.58}, "cell_moment_muB": 1.0}}, "over_the_lowest_form_eV": {"r²SCAN": 1.28}}], "main_hops": [{"hop": 1, "between_forms": ["one that isn't listed", "one that isn't listed"], "atoms_that_move_A": [["N", 1.66]], "N_at_the_top": {"height_A": 1.14, "neighbours_A": {"Si": [1.67, 1.72]}, "next_atom_beyond_those_A": 2.33, "Voronoi_volume_A3": 17.5, "moment_muB": 0.23}, "levels": {"r²SCAN": {"highest_filled": {"eV": -0.06, "share_near_the_defect": 0.51}, "lowest_empty": {"eV": 0.48, "share_near_the_defect": 0.54}, "cell_moment_muB": 1.0}}, "top_over_the_lowest_form_eV": {"r²SCAN": 1.42}}, {"hop": 2, "between_forms": ["one that isn't listed", "D"], "atoms_that_move_A": [["N", 2.32]], "N_at_the_top": {"height_A": 1.34, "neighbours_A": {"Si": [1.68, 1.7]}, "next_atom_beyond_those_A": 2.32, "Voronoi_volume_A3": 18.2, "moment_muB": 0.22}, "levels": {"r²SCAN": {"highest_filled": {"eV": -0.25, "share_near_the_defect": 0.45}, "lowest_empty": {"eV": 0.27, "share_near_the_defect": 0.56}, "cell_moment_muB": 1.0}, "HSE06": {"highest_filled": {"eV": -0.26, "share_near_the_defect": 0.43}, "lowest_empty": {"eV": 0.63, "share_near_the_defect": 0.56}, "cell_moment_muB": 1.0}}, "top_over_the_lowest_form_eV": {"r²SCAN": 1.45}}, {"hop": 3, "between_forms": ["C", "D"], "atoms_that_move_A": [["N", 2.11]], "N_at_the_top": {"height_A": 0.65, "neighbours_A": {"Si": [1.69, 1.73]}, "next_atom_beyond_those_A": 2.23, "Voronoi_volume_A3": 17.2, "moment_muB": 0.21}, "levels": {"r²SCAN": {"highest_filled": {"eV": -0.14, "share_near_the_defect": 0.57}, "lowest_empty": {"eV": 0.47, "share_near_the_defect": 0.61}, "cell_moment_muB": 1.0}, "HSE06": {"highest_filled": {"eV": -0.1, "share_near_the_defect": 0.59}, "lowest_empty": {"eV": 0.85, "share_near_the_defect": 0.61}, "cell_moment_muB": 1.0}}, "top_over_its_two_ends_eV": {"r²SCAN": [0.76, 0.65]}, "top_over_the_lowest_form_eV": {"r²SCAN": 1.46}}, {"hop": 4, "between_forms": ["B", "E"], "atoms_that_move_A": [["N", 1.18], ["Si", 0.99]], "N_at_the_top": {"height_A": 0.27, "neighbours_A": {"Si": [1.67, 1.73]}, "next_atom_beyond_those_A": 2.42, "Voronoi_volume_A3": 17.6, "moment_muB": 0.26}, "levels": {"r²SCAN": {"highest_filled": {"eV": -0.23, "share_near_the_defect": 0.49}, "lowest_empty": {"eV": 0.4, "share_near_the_defect": 0.58}, "cell_moment_muB": 1.0}, "HSE06": {"highest_filled": {"eV": -0.22, "share_near_the_defect": 0.49}, "lowest_empty": {"eV": 0.79, "share_near_the_defect": 0.58}, "cell_moment_muB": 1.0}}, "top_over_its_two_ends_eV": {"r²SCAN": [0.96, 0.29]}, "top_over_the_lowest_form_eV": {"r²SCAN": 1.57}}], "lowest_route_along_[001]": {"hops_in_a_repeat": 11, "repeat_A": {"[001]": 5.44, "[1-30]": 0.0}, "highest_hop": 4, "migration_barrier_eV": {"r²SCAN": 1.57, "HSE06": 1.65, "DD-PBE0": 1.51, "PBEsol": 1.48}}, "lowest_route_along_[1-30]": {"hops_in_a_repeat": 12, "repeat_A": {"[001]": 0.0, "[1-30]": 8.61}, "highest_hop": 3, "migration_barrier_eV": {"r²SCAN": 1.46, "HSE06": 1.56, "DD-PBE0": 1.4, "PBEsol": 1.36}}}], "result": {"in the perfect crystal": {"migration_barrier_eV": {"r²SCAN": 0.55, "HSE06": 0.63, "DD-PBE0": 0.55, "PBEsol": 0.6}}, "along [001]": {"migration_barrier_eV": {"r²SCAN": 1.57, "HSE06": 1.65, "DD-PBE0": 1.51, "PBEsol": 1.48}}, "along [1-30]": {"migration_barrier_eV": {"r²SCAN": 1.46, "HSE06": 1.56, "DD-PBE0": 1.4, "PBEsol": 1.36}}, "segregation_energy_eV_negative_if_bound": {"r²SCAN": -1.07, "HSE06": -1.12, "DD-PBE0": -1.03, "PBEsol": -0.89}, "easiest_top_over_the_lowest_state_in_the_perfect_crystal_eV": {"r²SCAN": 0.38, "HSE06": 0.44, "DD-PBE0": 0.37, "PBEsol": 0.47}, "easiest_direction_less_the_perfect_crystal_eV": {"r²SCAN": 0.9, "HSE06": 0.92, "DD-PBE0": 0.86, "PBEsol": 0.76}, "agreement": "The methods agree on the sign. In r²SCAN, HSE06, DD-PBE0 and PBEsol the migration barrier is higher along the boundary. They span 0.16 eV, or 17% of the largest.", "with_the_segregation_energy_counted": {"about": "That difference plus the segregation energy is the change in the activation energy of the flux that this defect carries, while it's dilute and in equilibrium with the perfect crystal. A strongly bound one soon fills its sites, and then gains less. Another defect may carry more.", "easiest_direction_less_the_perfect_crystal_eV": {"r²SCAN": -0.17, "HSE06": -0.19, "DD-PBE0": -0.17, "PBEsol": -0.13}, "agreement": "The methods agree on the sign. In r²SCAN, HSE06, DD-PBE0 and PBEsol that flux has a lower activation energy along the boundary. They span 0.06 eV, or 32% of the largest."}, "log10_rates": {"about": "The common logarithm of (kT/h) exp(−E/kT), per second, with that migration barrier as E. The prefactor is assumed, and entropies and correlation are left out, so it may be off by a few powers of ten. It's for a defect that is already there.", "at_400_C": {"easiest direction": {"r²SCAN": 2.2, "HSE06": 1.5, "DD-PBE0": 2.7, "PBEsol": 3.0, "spread": 1.5}, "perfect crystal": {"r²SCAN": 9.0, "HSE06": 8.4, "DD-PBE0": 9.0, "PBEsol": 8.7, "spread": 0.6}}, "at_1000_C": {"easiest direction": {"r²SCAN": 7.6, "HSE06": 7.2, "DD-PBE0": 7.9, "PBEsol": 8.0, "spread": 0.8}, "perfect crystal": {"r²SCAN": 11.2, "HSE06": 10.9, "DD-PBE0": 11.2, "PBEsol": 11.0, "spread": 0.3}}}}, "structures": {"of": "N as an interstitial, or on a site beside an interstitial Si atom, at the boundary, relaxed in r²SCAN", "cell_A": [[5.4442, 8.6081, 0.0], [-5.4442, 8.6081, 0.0], [0.0, 0.0, 31.271]], "boundary_at_z_A": 15.64, "symbols": "Si Si Si Si Si Si Si Si Si Si Si Si Si Si Si Si Si Si Si Si Si Si Si Si Si Si Si Si Si Si Si Si Si Si Si Si Si Si Si Si Si Si Si Si Si Si Si Si Si Si Si Si Si Si Si Si Si Si Si Si Si Si Si Si Si Si Si Si Si Si Si Si Si Si Si Si Si Si Si Si Si Si Si Si Si Si Si Si Si Si Si Si Si Si Si Si Si Si Si Si Si Si Si Si Si Si Si Si Si Si Si Si Si Si Si Si Si Si Si Si Si Si Si Si Si Si Si Si Si Si Si Si Si Si Si Si Si Si Si Si Si Si Si Si N", "lowest_form_A": [[4.72, 3.43, 0.38], [2.91, 1.88, 0.91], [3.71, 5.47, 0.99], [5.14, 7.25, 1.69], [1.07, 3.03, 1.89], [4.37, 7.33, 29.38], [0.31, 2.94, 29.58], [1.74, 1.17, 30.28], [2.53, 6.18, 30.36], [0.73, 7.73, 30.89], [4.72, 12.04, 0.38], [2.91, 10.48, 0.91], [3.71, 14.08, 0.99], [5.14, 15.86, 1.69], [1.07, 11.63, 1.89], [4.37, 15.94, 29.38], [0.31, 11.55, 29.58], [1.74, 9.77, 30.28], [2.53, 14.79, 30.36], [0.73, 16.34, 30.89], [3.84, 0.44, 2.56], [2.35, 4.78, 2.74], [1.04, 6.53, 3.51], [5.2, 2.09, 3.58], [2.45, 8.23, 4.32], [3.8, 3.86, 4.37], [5.14, 5.62, 5.21], [1.13, 1.3, 5.28], [3.79, 7.35, 6.07], [2.46, 3.05, 6.12], [1.09, 4.78, 6.95], [5.18, 0.43, 6.99], [2.44, 6.5, 7.83], [3.84, 2.18, 7.83], [5.18, 3.93, 8.66], [1.1, 8.21, 8.72], [2.47, 1.31, 9.53], [3.8, 5.63, 9.56], [1.12, 3.03, 10.39], [5.18, 7.36, 10.42], [3.83, 0.53, 11.28], [2.46, 4.72, 11.3], [5.3, 2.25, 12.01], [1.03, 6.4, 12.13], [2.4, 8.13, 12.85], [4.01, 3.97, 12.94], [0.96, 1.32, 13.96], [5.21, 5.75, 13.9], [3.64, 7.38, 14.64], [3.58, 2.68, 14.82], [4.93, 0.81, 15.26], [0.63, 5.19, 16.05], [2.48, 6.67, 16.55], [1.39, 3.02, 16.56], [0.09, 1.26, 17.43], [4.32, 5.5, 17.48], [1.63, 8.13, 18.23], [3.01, 3.7, 18.2], [4.36, 2.03, 19.1], [0.23, 6.5, 19.22], [2.96, 0.35, 19.95], [1.63, 4.68, 19.92], [0.28, 2.97, 20.85], [4.31, 7.28, 20.94], [1.64, 1.25, 21.71], [2.95, 5.52, 21.7], [4.34, 3.82, 22.56], [0.23, 8.16, 22.63], [2.99, 2.12, 23.46], [1.6, 6.41, 23.43], [0.26, 4.68, 24.3], [4.35, 0.42, 24.36], [2.97, 7.3, 25.14], [1.65, 3.0, 25.2], [4.32, 5.57, 25.98], [0.29, 1.28, 26.05], [1.64, 8.13, 26.89], [2.99, 3.9, 26.95], [0.24, 6.38, 27.7], [4.41, 2.21, 27.76], [3.09, 0.46, 28.53], [1.61, 4.73, 28.71], [3.84, 9.04, 2.56], [2.35, 13.39, 2.74], [1.04, 15.14, 3.51], [5.2, 10.7, 3.58], [2.46, 16.84, 4.32], [3.8, 12.47, 4.37], [5.15, 14.22, 5.23], [1.12, 9.91, 5.3], [3.8, 15.95, 6.08], [2.46, 11.65, 6.12], [1.08, 13.39, 6.93], [5.19, 9.04, 6.96], [2.44, 15.09, 7.82], [3.86, 10.79, 7.81], [5.19, 12.53, 8.69], [1.1, 16.8, 8.69], [2.51, 9.94, 9.52], [3.8, 14.24, 9.56], [1.18, 11.7, 10.32], [5.15, 15.96, 10.43], [3.85, 9.1, 11.27], [2.46, 13.4, 11.34], [5.22, 10.87, 12.15], [1.11, 15.16, 12.14], [2.39, 16.93, 12.96], [3.82, 12.53, 13.09], [1.16, 9.89, 13.69], [5.11, 14.32, 13.96], [3.71, 16.11, 14.68], [2.91, 11.07, 14.74], [4.55, 9.41, 15.33], [0.71, 13.8, 16.0], [2.49, 15.37, 16.55], [1.72, 11.76, 16.63], [0.38, 9.93, 17.36], [4.3, 14.22, 17.56], [1.52, 16.75, 18.22], [3.05, 12.45, 18.4], [4.29, 10.67, 19.23], [0.18, 15.07, 19.2], [2.94, 8.95, 20.02], [1.59, 13.34, 20.02], [0.25, 11.57, 20.83], [4.3, 15.9, 20.93], [1.6, 9.86, 21.74], [2.96, 14.16, 21.75], [4.35, 12.44, 22.57], [0.26, 16.77, 22.61], [2.99, 10.73, 23.45], [1.61, 15.04, 23.46], [0.26, 13.29, 24.29], [4.35, 9.03, 24.33], [2.97, 15.91, 25.17], [1.65, 11.61, 25.2], [4.33, 14.18, 25.99], [0.3, 9.89, 26.06], [1.63, 16.75, 26.91], [2.99, 12.51, 26.95], [0.24, 14.98, 27.7], [4.41, 10.82, 27.76], [3.09, 9.07, 28.52], [1.61, 13.34, 28.71], [1.92, 2.3, 15.06]], "top_of_the_easiest_route_A": [[4.72, 3.43, 0.38], [2.91, 1.88, 0.91], [3.71, 5.47, 0.99], [5.14, 7.25, 1.69], [1.07, 3.03, 1.89], [4.37, 7.33, 29.38], [0.31, 2.94, 29.58], [1.74, 1.17, 30.28], [2.53, 6.18, 30.36], [0.73, 7.73, 30.89], [4.72, 12.04, 0.38], [2.91, 10.48, 0.91], [3.71, 14.08, 0.99], [5.14, 15.86, 1.69], [1.07, 11.63, 1.89], [4.37, 15.94, 29.38], [0.31, 11.55, 29.58], [1.74, 9.77, 30.28], [2.53, 14.79, 30.36], [0.73, 16.34, 30.89], [3.83, 0.42, 2.55], [2.35, 4.77, 2.74], [1.03, 6.51, 3.5], [5.2, 2.07, 3.57], [2.44, 8.2, 4.32], [3.79, 3.83, 4.36], [5.14, 5.58, 5.21], [1.1, 1.26, 5.28], [3.78, 7.29, 6.07], [2.45, 2.99, 6.1], [1.06, 4.71, 6.92], [5.17, 0.37, 6.96], [2.42, 6.41, 7.8], [3.82, 2.11, 7.8], [5.17, 3.84, 8.64], [1.07, 8.12, 8.69], [2.46, 1.23, 9.5], [3.76, 5.52, 9.54], [1.12, 2.97, 10.34], [5.14, 7.23, 10.35], [3.8, 0.4, 11.25], [2.47, 4.62, 11.33], [5.2, 2.17, 12.07], [1.05, 6.32, 12.1], [2.43, 8.05, 12.82], [3.85, 3.8, 13.14], [1.11, 1.23, 13.78], [5.14, 5.64, 13.94], [3.72, 7.42, 14.64], [2.98, 2.35, 14.86], [4.74, 0.58, 14.82], [0.72, 5.18, 16.02], [2.49, 6.78, 16.53], [1.73, 3.15, 16.66], [0.3, 1.38, 17.34], [4.36, 5.64, 17.52], [1.52, 8.29, 18.14], [3.08, 3.9, 18.41], [4.41, 2.22, 19.3], [0.24, 6.59, 19.19], [3.0, 0.45, 19.97], [1.63, 4.83, 20.01], [0.3, 3.05, 20.85], [4.32, 7.38, 20.9], [1.65, 1.33, 21.72], [2.99, 5.64, 21.75], [4.37, 3.93, 22.62], [0.28, 8.24, 22.62], [3.02, 2.19, 23.46], [1.62, 6.5, 23.46], [0.28, 4.74, 24.3], [4.37, 0.48, 24.34], [3.0, 7.36, 25.16], [1.66, 3.05, 25.2], [4.34, 5.62, 26.0], [0.31, 1.32, 26.06], [1.65, 8.17, 26.91], [3.0, 3.93, 26.96], [0.25, 6.4, 27.7], [4.41, 2.23, 27.76], [3.1, 0.48, 28.53], [1.61, 4.74, 28.71], [3.83, 9.03, 2.55], [2.35, 13.38, 2.74], [1.02, 15.12, 3.51], [5.19, 10.68, 3.56], [2.44, 16.81, 4.31], [3.79, 12.43, 4.36], [5.14, 14.18, 5.2], [1.11, 9.86, 5.28], [3.78, 15.9, 6.06], [2.45, 11.6, 6.1], [1.07, 13.32, 6.92], [5.17, 8.98, 6.96], [2.44, 15.02, 7.8], [3.82, 10.72, 7.81], [5.17, 12.46, 8.66], [1.08, 16.72, 8.67], [2.46, 9.84, 9.5], [3.78, 14.15, 9.55], [1.1, 11.58, 10.33], [5.14, 15.86, 10.41], [3.84, 8.99, 11.21], [2.44, 13.25, 11.3], [5.22, 10.74, 12.06], [0.98, 14.93, 12.07], [2.28, 16.68, 12.81], [3.85, 12.38, 13.04], [1.2, 9.81, 13.66], [5.16, 14.15, 13.89], [3.62, 15.83, 14.49], [2.92, 11.01, 14.74], [4.73, 9.46, 15.26], [0.73, 13.84, 16.03], [2.54, 15.38, 16.53], [1.74, 11.8, 16.62], [0.18, 10.21, 17.43], [4.37, 14.22, 17.52], [1.64, 16.84, 18.19], [3.09, 12.48, 18.38], [4.4, 10.73, 19.15], [0.26, 15.19, 19.2], [2.96, 9.05, 19.93], [1.65, 13.42, 20.01], [0.33, 11.71, 20.95], [4.34, 15.99, 20.93], [1.67, 9.94, 21.73], [3.0, 14.25, 21.75], [4.37, 12.51, 22.57], [0.26, 16.85, 22.6], [3.03, 10.8, 23.46], [1.62, 15.11, 23.45], [0.28, 13.37, 24.33], [4.38, 9.09, 24.35], [2.99, 15.97, 25.15], [1.66, 11.66, 25.2], [4.34, 14.22, 25.98], [0.31, 9.93, 26.06], [1.65, 16.78, 26.91], [3.01, 12.54, 26.95], [0.26, 15.01, 27.71], [4.41, 10.84, 27.76], [3.1, 9.09, 28.53], [1.61, 13.34, 28.72], [-1.09, 9.93, 16.29]]}, "run_times": ["search for forms and paths on the learned potential PET-MAD (145 atoms): 8,567 s on 16 vCPUs (AMD EPYC 9755).", "r²SCAN relaxations of forms, paths and saddles in the DFT code, 15 runs (145 atoms): 27 to 552 s each on one H100.", "search for forms and paths on the learned potential PET-MAD, 21 runs (145 to 217 atoms): 2 to 10,014 s each on 8 vCPUs (AMD EPYC 9755).", "force constants on the learned potential PET-MAD, from which DFT's optimiser starts, 4 runs (145 atoms): 53 to 166 s each on 8 vCPUs (AMD EPYC 9755).", "r²SCAN single point, with a search for lower electronic states, in the DFT code, 13 runs (145 to 217 atoms): 17 to 32 s each on one H100.", "HSE06 stresses of the perfect crystal, for its lattice, in the DFT code (2 atoms): 7 s on 16 vCPUs (AMD EPYC).", "HSE06 single point, with a search for lower electronic states, in the DFT code, 6 runs (145 to 217 atoms): 32 to 48 s each on one H100.", "r²SCAN electronic permittivity of the perfect crystal (2 atoms): 3 s on 16 vCPUs (AMD EPYC).", "DD-PBE0 stresses of the perfect crystal, for its lattice, in the DFT code (2 atoms): 12 s on 16 vCPUs (AMD EPYC).", "DD-PBE0 single point, with a search for lower electronic states, in the DFT code, 6 runs (145 to 217 atoms): 36 to 55 s each on one H100.", "PBEsol stresses of the perfect crystal, for its lattice, in the DFT code (2 atoms): 3 s on 16 vCPUs (AMD EPYC).", "PBEsol single point, with a search for lower electronic states, in the DFT code, 4 runs (145 atoms): 780 to 1,165 s each on 8 vCPUs (AMD EPYC 9755).", "r²SCAN single point, with a search for lower electronic states, in the DFT code (144 atoms): 13 s on one H200.", "HSE06 single point, with a search for lower electronic states, in the DFT code, 2 runs (144 to 216 atoms): 33 to 42 s each on one H200.", "DD-PBE0 single point, with a search for lower electronic states, in the DFT code, 2 runs (144 to 216 atoms): 33 to 49 s each on one H200.", "PBEsol single point, with a search for lower electronic states, in the DFT code, in which at least one calculation stopped for want of memory: 327 s on 8 vCPUs (AMD EPYC).", "PBEsol single point, with a search for lower electronic states, in the DFT code, 2 runs (144 to 216 atoms): 14 to 15 s each on one H200.", "r²SCAN band edges of the perfect crystal (2 atoms): 3 s on 16 vCPUs (AMD EPYC).", "HSE06 band edges of the perfect crystal (2 atoms): 5 s on 16 vCPUs (AMD EPYC).", "DD-PBE0 band edges of the perfect crystal (2 atoms): 6 s on 16 vCPUs (AMD EPYC).", "PBEsol band edges of the perfect crystal (2 atoms): 3 s on 16 vCPUs (AMD EPYC).", "r²SCAN relaxations of forms, paths and saddles in the DFT code, 17 runs (217 atoms): 377 to 4,422 s each on 16 vCPUs (AMD EPYC 9755, Intel Xeon Platinum 8259CL).", "PBEsol single point, with a search for lower electronic states, in the DFT code, 2 runs (217 atoms): 23 to 27 s each on one H100."]}